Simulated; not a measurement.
{"formula": "AgTiO(AsO4)", "space_group": "C2/c", "property": "Seebeck coefficient against doping and temperature", "of": {"carriers": "electrons"}, "method": {"name": "Boltzmann equation at a constant relaxation time, on r²SCAN's bands with spin–orbit coupling", "program": "The DFT code and BoltzTraP2 26.3.1", "known_error": "In our only tests with gaps over 1 eV in r²SCAN, on three oxides and TiCoSb, whose gaps reach 2.2 eV, it fell short of all 14 measured coefficients, typically by a third."}, "notes": ["BoltzTraP2 interpolated the bands from 168 k-points that symmetry leaves distinct, and misses further points near the edges by about 1 meV.", "Each mass is that of one parabolic band with as many electrons and the same conductivity or Seebeck coefficient.", "The values without an axis are for grains of all orientations side by side. In so low a symmetry the axes are the conductivity's principal ones, which are found anew at each doping and temperature.", "While one sign of carrier conducts, the coefficient depends on how the relaxation time changes with energy, and not on its length. The second set of values has scattering in proportion to the density of states, which in doped crystals missed measurements by more, nearly always falling short, and sometimes had the wrong sign.", "Doping only moves the Fermi level in the static crystal's bands, which is crude at 10²¹ per cm³. Phonon drag and polarons are left out, and whether the crystal can be so doped or so heated isn't calculated.", "The remaining notes are on the crystal's structure and ground state.", "r²SCAN puts Cu's and Ag's filled d levels too high, so such a compound's gap is typically 0.8 to 1.5 eV too narrow, and can close."], "caution": "Some of these results are doubtful; see the notes after them.", "values": {"net_doping_per_cm3": [1e+18, 1e+19, 1e+20, 1e+21], "seebeck_coefficient_microvolt_per_K": {"300 K": [-567, -371, -196, -79], "600 K": [-693, -496, -303, -136], "900 K": [-761, -563, -367, -185]}, "seebeck_coefficient_with_scattering_by_density_of_states_microvolt_per_K": {"300 K": [-477, -282, -107, -28], "600 K": [-593, -396, -205, -58], "900 K": [-666, -468, -273, -99]}, "seebeck_coefficient_by_axis_microvolt_per_K": {"best conducting": {"300 K": [-576, -381, -205, -83], "600 K": [-700, -502, -309, -136], "900 K": [-763, -565, -368, -184]}, "second": {"300 K": [-550, -355, -181, -69], "600 K": [-681, -484, -292, -134], "900 K": [-756, -558, -362, -184]}, "third": {"300 K": [-545, -349, -172, -63], "600 K": [-673, -476, -285, -134], "900 K": [-756, -558, -363, -190]}}, "conductivity_over_relaxation_time_1e18_per_ohm_m_s": {"300 K": [0.019, 0.19, 1.8, 14], "600 K": [0.014, 0.14, 1.4, 11], "900 K": [0.011, 0.11, 1.0, 9.0]}, "conductivity_over_relaxation_time_by_axis_1e18_per_ohm_m_s": {"best conducting": {"300 K": [0.038, 0.38, 3.6, 30], "600 K": [0.03, 0.3, 2.9, 25], "900 K": [0.023, 0.23, 2.3, 20]}, "second": {"300 K": [0.012, 0.12, 1.1, 7.0], "600 K": [0.0081, 0.081, 0.77, 5.8], "900 K": [0.0058, 0.058, 0.57, 4.8]}, "third": {"300 K": [0.0077, 0.076, 0.66, 3.7], "600 K": [0.0047, 0.047, 0.44, 3.1], "900 K": [0.0033, 0.033, 0.32, 2.7]}}, "undoped_seebeck_coefficient_microvolt_per_K": {"900 K": -725}, "undoped_seebeck_coefficient_with_scattering_by_density_of_states_microvolt_per_K": {"900 K": -938}, "undoped_seebeck_coefficient_by_axis_microvolt_per_K": {"best conducting": {"900 K": -865}, "second": {"900 K": -676}, "third": {"900 K": -158}}, "undoped_conductivity_over_relaxation_time_1e18_per_ohm_m_s": {"900 K": 0.00023}, "undoped_conductivity_over_relaxation_time_by_axis_1e18_per_ohm_m_s": {"best conducting": {"900 K": 0.00045}, "second": {"900 K": 0.00013}, "third": {"900 K": 0.0001}}, "undoped_carriers_of_each_sign_per_cm3": {"900 K": 1.8e+16}, "fermi_level_above_the_conduction_band_bottom_eV": {"300 K": [-0.1, -0.04, 0.03, 0.15], "600 K": [-0.28, -0.16, -0.03, 0.12], "900 K": [-0.49, -0.31, -0.13, 0.07]}, "conductivity_mass_in_electron_masses": {"300 K": [1.5, 1.5, 1.6, 2.1], "600 K": [2.0, 2.0, 2.0, 2.5], "900 K": [2.6, 2.6, 2.7, 3.1]}, "seebeck_mass_in_electron_masses": {"300 K": [1.8, 1.8, 2.0, 2.7], "600 K": [2.4, 2.4, 2.4, 2.6], "900 K": [2.6, 2.7, 2.7, 2.8]}, "highest_power_factor_over_relaxation_time_1e10_W_per_m_K2_s": {"300 K": 9.7, "600 K": 21, "900 K": 31}, "doping_at_that_power_factor_per_cm3": {"300 K": 5e+20, "600 K": 7e+20, "900 K": 1e+21}, "seebeck_coefficient_at_that_power_factor_microvolt_per_K": {"300 K": -109, "600 K": -158, "900 K": -185}, "gap_of_these_bands_eV": 1.75}, "structure": {"cell": {"a": 6.789, "b": 8.902, "c": 7.179, "beta": 114.47}, "sites": [["Ag", "4e", 0, 0.3252, 0.25], ["Ti", "4a", 0, 0, 0], ["As", "4e", 0, 0.6833, 0.25], ["O", "4e", 0, 0.0583, 0.25], ["O", "8f", 0.0988, 0.2092, 0.6133], ["O", "8f", 0.1924, 0.431, 0.914]], "relaxed_in": "r²SCAN", "starting_structure": "a calculated one from the Alexandria database"}, "ground_state": {"method": "r²SCAN", "program": "dft", "energy_above_hull_meV_per_atom": 4, "magnetic_order": "none"}, "notes_on_the_results": {"notes": ["The bands have a gap of 1.75 eV, against a gap of 1.80 eV without spin–orbit coupling.", "Within 0.3 eV of their bottom, the conduction bands have minima at Γ (one valley) and at Γ (one valley, 0.29 eV higher).", "The undoped values hang on the gap, and the coefficient above all on the assumption that electrons and holes have the same relaxation time. At 900 K they hold only for a perfect crystal, since a real one's defects can outnumber so few carriers. At 900 K the coefficient can be tens of μV/K off, since the sums count no state over 18 kT from the Fermi level. At 300 and 600 K the gap is too wide for the sums to give them.", "The highest power factor is sought among the dopings of 10¹⁷ to 10²¹ per cm³ that give the coefficient the carriers' own sign, and leave the Fermi level within 0.5 eV of the gap. At 900 K it is still rising at one of those limits."]}, "run_times": {"this_property": ["r²SCAN+SOC single point with band energies, 2 runs (16 atoms, 48 k-points): 27 s (bands at 120 k-points) and 29 s (bands at 72 k-points) on 16 vCPUs (AMD EPYC).", "BoltzTraP2, band interpolation and Boltzmann transport (16 atoms, 14 bands, 168 irreducible k-points): 6 s on 4 vCPUs (AMD EPYC).", "BoltzTraP2, band interpolation and search for valleys (16 atoms, 14 bands, 168 irreducible k-points): 2 s on 4 vCPUs (AMD EPYC).", "Together these used 15 vCPU-minutes."]}}